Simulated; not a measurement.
{"formula": "Ba2Ag2TeSF2", "space_group": "P4mm", "property": "Seebeck coefficient against doping and temperature", "of": {"carriers": "holes"}, "method": {"name": "Boltzmann equation at a constant relaxation time, on HSE06's bands with spin–orbit coupling, as our own script fitted them to its levels and r²SCAN's", "program": "The DFT code and BoltzTraP2 26.3.1", "known_error": "In our only tests with gaps over 1 eV in r²SCAN, on three oxides and TiCoSb, whose gaps reach 2.2 eV, it fell short of all 14 measured coefficients, typically by a third. Our checks add no k-points between the lines that a note describes, so a value can occasionally be off by several times what they show, above all where many bands cross near an edge, as in a supercell."}, "notes": ["Each mass is that of one parabolic band with as many holes and the same conductivity or Seebeck coefficient.", "While one sign of carrier conducts, the coefficient depends on how the relaxation time changes with energy, and not on its length. The second set of values has scattering in proportion to the density of states, which in doped crystals missed measurements by more, nearly always falling short, and sometimes had the wrong sign.", "Doping only moves the Fermi level in the static crystal's bands, which is crude at 10²¹ per cm³. Phonon drag and polarons are left out, and whether the crystal can be so doped or so heated isn't calculated.", "The remaining notes are on the crystal's structure and ground state.", "r²SCAN puts Cu's and Ag's filled d levels too high, so such a compound's gap is typically 0.6 to 1.1 eV too narrow, and can close.", "With spin–orbit coupling a gap in r²SCAN is usually too narrow, so it needn't be nearer the real one than the gap without."], "caution": "Some of these results are doubtful; see the notes after them.", "structure": {"cell": {"a": 4.389, "c": 9.609}, "sites": [["Ag", "2c", 0.5, 0, 0], ["Ba", "1a", 0, 0, 0.3124], ["Ba", "1b", 0.5, 0.5, 0.6223], ["Te", "1a", 0, 0, 0.8064], ["S", "1b", 0.5, 0.5, 0.1673], ["F", "2c", 0.5, 0, 0.4706]], "relaxed_in": "r²SCAN", "starting_structure": "a calculated one from the Open Quantum Materials Database"}, "values": {"net_doping_per_cm3": [1e+18, 1e+19, 1e+20, 1e+21], "seebeck_coefficient_microvolt_per_K": {"300 K": [504, 306, 118, 43], "600 K": [583, 385, 195, 88], "900 K": [648, 450, 259, 121]}, "seebeck_coefficient_with_scattering_by_density_of_states_microvolt_per_K": {"300 K": [478, 281, 94, 2], "600 K": [542, 344, 149, 19], "900 K": [586, 388, 193, 49]}, "seebeck_coefficient_by_axis_microvolt_per_K": {"a": {"300 K": [504, 306, 118, 43], "600 K": [583, 385, 195, 87], "900 K": [648, 450, 259, 121]}, "c": {"300 K": [null, null, null, null], "600 K": [null, null, null, null], "900 K": [null, null, null, null]}}, "conductivity_over_relaxation_time_1e18_per_ohm_m_s": {"300 K": [0.039, 0.39, 3.5, 22], "600 K": [0.033, 0.33, 3.1, 22], "900 K": [0.028, 0.28, 2.7, 22]}, "conductivity_over_relaxation_time_by_axis_1e18_per_ohm_m_s": {"a": {"300 K": [0.058, 0.58, 5.3, 33], "600 K": [0.049, 0.49, 4.6, 33], "900 K": [0.042, 0.42, 4.1, 32]}, "c": {"300 K": [null, null, null, null], "600 K": [null, null, null, null], "900 K": [null, null, null, null]}}, "fermi_level_below_the_valence_band_top_eV": {"300 K": [-0.09, -0.03, 0.05, 0.28], "600 K": [-0.24, -0.12, 0.02, 0.26], "900 K": [-0.41, -0.23, -0.03, 0.24]}, "conductivity_mass_in_electron_masses": {"300 K": [0.72, 0.73, 0.8, 1.3], "600 K": [0.86, 0.87, 0.92, 1.3], "900 K": [1.0, 1.0, 1.0, 1.3]}, "seebeck_mass_in_electron_masses": {"300 K": [1.1, 1.1, 0.95, 1.5], "600 K": [1.0, 1.0, 0.99, 1.5], "900 K": [1.1, 1.1, 1.1, 1.5]}, "highest_power_factor_over_relaxation_time_1e10_W_per_m_K2_s": {"300 K": 5.4, "600 K": 17, "900 K": 32}, "doping_at_that_power_factor_per_cm3": {"300 K": 5e+19, "600 K": 1e+21, "900 K": 1e+21}, "seebeck_coefficient_at_that_power_factor_microvolt_per_K": {"300 K": 168, "600 K": 88, "900 K": 121}, "with_a_coefficient_of_at_least_100_microvolt_per_K": {"highest_power_factor_over_relaxation_time_1e10_W_per_m_K2_s": {"600 K": 13}, "doping_at_that_power_factor_per_cm3": {"600 K": 5e+20}, "seebeck_coefficient_at_that_power_factor_microvolt_per_K": {"600 K": 101}}, "gap_of_these_bands_eV": 2.07}, "ground_state": {"method": "r²SCAN", "program": "dft", "energy_above_hull_meV_per_atom": 12, "magnetic_order": "none"}, "notes_on_the_results": {"notes": ["The bands are r²SCAN's, corrected by a fit to HSE06's own levels at 53 k-points. Near the edges the fit misses a point that is left out of it by about 1 meV, on average.", "The bands have a gap of 2.07 eV, against a gap of 1.64 eV in r²SCAN with spin–orbit coupling.", "Within 0.3 eV of their top, the valence bands have maxima at Γ (one valley).", "The sums count the calculated bands' states within 1.2 eV of the band edges, with BoltzTraP2's limit on the Fermi function's argument (fd._FD_XMAX) set to 60. For the second set, our script finds the mean squared velocity at each energy in bins of 0.005 meV, on up to eight randomly shifted k-meshes.", "BoltzTraP2 interpolated the bands from 407 k-points that symmetry leaves distinct, and misses further points near the edges by about 1 meV. The crystal's lattice planes lie up to 9.6 Å apart, so each k-point near a band edge was put on a line of 16 across the zone, at right angles to those planes. As a check, the sums were repeated with lines of half as many, and with a Fourier series that is smoother from one line to the next, each time with other random shifts. That changes the given tables of Seebeck coefficients and conductivities by 4% or less, with a coefficient's size taken as at least 86 μV/K and at most 500. The values along an axis are null wherever it conducts under 2% as well as the best, since the fit's errors of a few meV can exceed the bands' own dispersion along it.", "The values without an axis are for grains of all orientations side by side. It can conduct under 5% as well along c as it does at best, so the coefficient there is of little use.", "The highest power factor is sought among the dopings of 10¹⁷ to 10²¹ per cm³ that give the coefficient the carriers' own sign, and leave the Fermi level within 0.5 eV of the gap. At 600 and 900 K it is still rising at one of those limits. At 600 K its coefficient is under 100 μV/K in size, so the carriers' own conduction of heat would leave a poor thermoelectric."]}, "run_times": {"this_property": ["r²SCAN+SOC single point with band energies, 3 runs (8 atoms, 64 k-points): from 20 s (bands at 30 k-points) to 25 s (bands at 62 k-points) on 16 vCPUs, summing to 65 s.", "r²SCAN+SOC single point with band energies, 2 runs (8 atoms, 64 k-points): 31 s (bands at 6 k-points) and 39 s (bands at 5 k-points) on 4 vCPUs (Intel Xeon).", "Gaussian-process model of a hybrid's correction to the bands, 3 runs: 1 to 2 s each on 4 vCPUs (AMD EPYC), summing to 4 s.", "HSE06+SOC single point with band energies, 2 runs (8 atoms, 18 k-points, light settings): 3.4 min (bands at 20 k-points) and 4.7 min (bands at 27 k-points) on 16 vCPUs (Intel Xeon).", "r²SCAN+SOC single point with band energies, 2 runs (8 atoms, 64 k-points, bands at 132 k-points): 70 to 76 s each on 16 vCPUs (Intel Xeon).", "BoltzTraP2, band interpolation and Boltzmann transport, 3 runs (8 atoms, 10 bands): from 18 s (223 irreducible k-points) to 24 s (407 irreducible k-points) on 4 vCPUs (AMD EPYC), summing to 66 s.", "BoltzTraP2, band interpolation and search for valleys (8 atoms, 10 bands, 149 irreducible k-points): 3 s on 4 vCPUs (AMD EPYC).", "Together these used 3.2 vCPU-hours."]}}